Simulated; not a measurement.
{"formula": "Pd7Cu4Zn", "space_group": "P-3m1", "property": "orbital make-up of the electronic states", "method": {"name": "r²SCAN, with Löwdin's projections of the states", "program": "our DFT code", "known_error": "In our tests on 61 crystals, our DFT code and VASP agreed within 0.05 eV on a centre and 1 point on a share nine times in ten, but another choice of orbitals often changes a share by 10 to 60% of itself, and typically moves a centre by 0.1 eV, or by 0.3 for an early metal's d and 0.7 for a metal's p."}, "notes": ["Our DFT code projects the states on free atoms' orbitals, made orthogonal by Löwdin's method, and our own script averages over energy, so counts and shares are approximate.", "A shell's centre is the mean energy of the middle 80% of its filled states, over all its element's atoms, and its marks are the means around their 10% and 90% points. Its count includes its share of the bonds, so a formally empty shell has one too.", "In our tests against measurement (in arXiv:1505.05245 and arXiv:2007.11150), r²SCAN put the d states of Zn and Cd 1.6 to 3.2 eV too high.", "Energies are from the Fermi level, and states are counted down to −12 eV, or −17 for Zn 3d. A shell may have gaps between its marks, so its centre is a mean and needn't be a level. Weight in a distant band can pull a mark far out, and the centre too.", "Densities of states are of both spins, and are converged to about 5%, except beside narrow peaks and in dips. Those at the Fermi level are averaged over about 0.1 eV, so beside a steep edge they take in its tail.", "The rest of the states lies in shells that aren't named, such as most elements' outer s, or in no orbital, as between the atoms. Most metals' empty p shells aren't projected on, so their neighbours' counts and shares take in part of that weight."], "values": {"filled_shells": {"Pd 4d": {"electrons_per_atom": 9.5, "centre_eV": -2.52, "lower_mark_eV": -4.5, "upper_mark_eV": -0.6}, "Cu 3d": {"electrons_per_atom": 9.8, "centre_eV": -2.11, "lower_mark_eV": -3.8, "upper_mark_eV": -0.9}, "Zn 3d": {"electrons_per_atom": 10.0, "centre_eV": -7.04, "lower_mark_eV": -7.1, "upper_mark_eV": -6.2}}, "states_at_the_fermi_level_per_eV_per_atom": 0.38, "mean_states_per_eV_per_atom_in_ranges_from_the_fermi_level": {"−1.5 to 0 eV": 2.0, "−0.3 to 0 eV": 0.75, "0 to 0.3 eV": 0.33, "0 to 1.5 eV": 0.29}, "shares_at_the_fermi_level_percent": {"Pd 4d": 56, "Cu 3d": 12, "the rest": 31}, "states_at_the_fermi_level_per_eV_per_atom_of_its_element": {"Pd 4d": 0.37, "Cu 3d": 0.14, "Zn 3d": 0.005}}, "structure": {"cell": {"a": 4.262, "c": 10.44}, "sites": [["Pd", "1a", 0, 0, 0], ["Pd", "2c", 0, 0, 0.2611], ["Pd", "2d", "1/3", "2/3", 0.1532], ["Pd", "2d", "1/3", "2/3", 0.4194], ["Cu", "2d", "1/3", "2/3", 0.6713], ["Cu", "2d", "1/3", "2/3", 0.9084], ["Zn", "1b", 0, 0, 0.5]], "relaxed_in": "r²SCAN", "starting_structure": "a calculated one from the Alexandria database"}, "ground_state": {"method": "r²SCAN", "program": "our DFT code", "energy_above_hull_meV_per_atom": 40, "magnetic_order": "none"}, "notes_on_the_results": {"notes": ["Within 1.5 eV of the Fermi level the density of states, per eV and atom and averaged over about 0.1 eV, is highest (3.88) at −1.40 eV. It stays above half of that from −1.73 to −1.02 eV, which reaches beyond those 1.5 eV. Within 1.5 eV of the Fermi level it is lowest (0.26) at +0.30 eV."]}, "run_times": {"this_property": ["Our DFT code, r²SCAN single point with density of states (12 atoms, 400 k-points, 2,268-point k-mesh for the density of states): 47 s on 16 vCPUs (Intel Xeon)."]}}